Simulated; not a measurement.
{"formula": "RuSi", "space_group": "P2_13", "property": "band gap's change with temperature", "method": {"name": "the non-adiabatic theory of Allen, Heine and Cardona, with r²SCAN's electrons and harmonic phonons from displaced atoms in a supercell, and a learned potential's thermal expansion", "program": "VASP 6.6.1, with our DFT code for the Born charges, the electronic permittivity and the expansion's effect on the gap; UPET 0.3.1 for the learned potentials; phonopy 4.13.0 to test the phonons; and our own scripts for the force constants, the longest polar waves, Fröhlich's estimate and the expansion", "known_error": "In our tests on tetrahedral group IV, III–V and II–VI semiconductors, 12 slopes near 300 K were typically 12% off measurement, mostly too gentle, and 15 zero-point shifts 40% off (most against the values in Miglio et al., arXiv:2011.12765), mostly too large in size, but other crystals may err far more: in LiH the method missed nearly all of the gap's measured fall from 0 to 300 K."}, "notes": ["Each shift, and each change of the cell, is from the static crystal, whose atoms are at rest. A band edge's shift is positive upward in energy. The edges' wave vectors are the ground state's, and a real or warm crystal may order its valleys otherwise. Excitons, spin–orbit coupling and the phonons' anharmonicity are left out.", "The thermal expansion is by the quasi-harmonic approximation to first order, in the learned potential PET-OMAD, on a structure that the potential relaxed and DFT didn't. Its strains are put on the cell that is given, and DFT gives their effect on the gap.", "Such potentials' expansions are typically 10 to 20% off measurement, and sometimes far more.", "The phonons were calculated in one supercell, of 128 atoms and with one wave vector for its electrons, and interpolated to a mesh of 16×16×16, with a correction for longer polar waves.", "Fröhlich's binding, αħω, is what the field of the polar phonons alone would give a carrier at its band edge, and is only for comparison. Its mass is the square of the mean of √m over directions and over the edge's bands, a polar phonon's energy from the edge.", "A band edge's k is in the reciprocal vectors of the cell that is given.", "The gap at 300 K is the ground state's gap plus the shift, so it has that gap's error.", "The remaining notes are on the crystal's structure and ground state.", "In an intermetallic compound, boride, carbide or silicide of a transition metal, the gap in r²SCAN can be too wide as well as too narrow."], "caution": "Some of these results are doubtful; see the notes after them.", "structure": {"cell": {"a": 4.705}, "sites": [["Ru", "4a", 0.1205, 0.1205, 0.1205], ["Si", "4a", 0.4123, 0.4123, 0.4123]], "relaxed_in": "r²SCAN", "starting_structure": "a calculated one from the Materials Project"}, "values": {"slope_at_300_K_meV_per_K": -0.25, "zero_point_shift_meV": -72, "shift_at_300_K_meV": -120, "change_from_0_to_300_K_meV": -48, "band_gap_at_300_K_in_r²SCAN_eV": 0.18, "by_vibrations_at_a_fixed_lattice": {"slope_at_300_K_meV_per_K": -0.24, "zero_point_shift_meV": -70, "shift_at_300_K_meV": -116}, "by_thermal_expansion": {"slope_at_300_K_meV_per_K": -0.01, "zero_point_shift_meV": -2, "shift_at_300_K_meV": -4}, "valence_edge_at_a_fixed_lattice": {"at": "a point near k = (0.25, 0, 0)", "slope_at_300_K_meV_per_K": 0.02, "zero_point_shift_meV": 12, "shift_at_300_K_meV": 16}, "conduction_edge_at_a_fixed_lattice": {"at": "a point near k = (0.35, 0.15, 0.1)", "slope_at_300_K_meV_per_K": -0.22, "zero_point_shift_meV": -58, "shift_at_300_K_meV": -101}, "frohlich_coupling": {"hole": 0.2, "electron": 0.24}, "frohlich_binding_meV": {"hole": 9, "electron": 11}, "frohlich_mass_m_e": {"hole": 1.8, "electron": 2.6}, "mean_electronic_permittivity": 34.5, "mean_static_permittivity": 49.6, "mean_polar_phonon_meV": 47, "mean_phonon_meV": 34, "rms_displacement_along_one_axis_pm": {"Si": {"0 K": 4.5, "300 K": 6.5}, "Ru": {"0 K": 3.0, "300 K": 5.2}}, "volume_change_in_a_learned_potential_percent": {"0 K": 0.32, "300 K": 0.6}}, "measured": ["The measured band gap is 0.26 eV, at an unstated temperature, from transport properties, taken here to be of the form with space group P2_13 (Hohl et al., Journal of Alloys and Compounds, 1998).", "A measured gap includes the effects of vibrations and of spin–orbit coupling, which usually narrow it, and an optical one is lower again by the exciton's binding. Where the gap is indirect, a value that isn't said to be direct or indirect may be the lowest direct gap.", "Measured: band gap 0.31 eV (activated resistivity)."], "ground_state": {"method": "r²SCAN", "program": "our DFT code", "energy_above_hull_meV_per_atom": 0, "band_gap_eV": 0.3, "magnetic_order": "none"}, "notes_on_the_results": {"notes": ["A second learned potential, PET-MAD, gives its own expansion, likewise of a structure that it relaxed, which moves the gap by −2 meV at 0 K and −4 meV at 300 K, with a slope of −0.010 meV/K.", "Halving that mesh moves the shifts at 0 and 300 K by 2 and 0 meV, and the slope by 0.00 meV/K.", "The gap is narrower than any on which the supercell's one wave vector has been tested, so that may screen the vibrations wrongly.", "In VASP's runs for the vibrations, the gap between the wave vectors of the ground state's edges is 0.29 eV before any shift."]}, "run_times": {"this_property": ["Our DFT code, r²SCAN DFPT permittivity and Born charges with their ground state (8 atoms, 432 k-points, 432-point k-mesh for the field's response in a reduced basis): 73 s on 16 vCPUs (AMD EPYC).", "The learned potential PET-OMAD, relaxation, and quasi-harmonic phonons in supercells (8-atom unit cell): 48 s on 4 vCPUs (AMD EPYC).", "Our DFT code, r²SCAN single point, 7 runs (8 atoms, 432 k-points): 5 to 6 s each on 4 vCPUs (AMD EPYC), summing to 40 s.", "Our DFT code, r²SCAN single point with band energies, 8 runs (8 atoms, 250 k-points): from 4 s (bands at 1 k-point) to 12 s (bands at 73 k-points) on 4 vCPUs (AMD EPYC), summing to 76 s.", "The learned potential PET-MAD, relaxation, and quasi-harmonic phonons in supercells (8-atom unit cell): 1.9 min on 4 vCPUs (AMD EPYC)."]}}